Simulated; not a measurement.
{"formula": "Cd4P2I3", "space_group": "Pbca", "property": "relaxed structure and ground state", "method": {"name": "HSEsol", "program": "dft", "in_general": "The crystal is relaxed with density functional theory in a plane-wave PAW code, using HSEsol, a hybrid of PBEsol with a quarter of exact exchange at short range, with spin. DFT starts from a learned potential's guess (PET-MAD or PET-OMat) where that lies near the starting structure, and from the starting structure too where the guess goes far. A few collinear magnetic orders are tried wherever a moment survives, and the relaxation keeps the starting symmetry unless such an order lowers it. All this is at 0 K, for perfectly ordered crystals, without zero-point energy, spin–orbit coupling, a Hubbard U or long-range dispersion forces. Here r²SCAN relaxes each crystal first and searches its magnetic orders. HSEsol then relaxes it again on a coarser k-mesh, and its energy is corrected to the usual mesh by the change that r²SCAN shows between the two. In HSE06, where we tested it, that leaves an error of about 2 meV per atom in an insulator, and up to 20 in a metal. Where both functionals give a crystal no moments and a gap of over 0.15 eV, and r²SCAN shows that the coarser mesh displaces its structure, that is corrected in the same way.", "caveats": ["Spin–orbit coupling, which is left out, may narrow this gap. In our tests on 207 iodides, pooled over methods from PBE and r²SCAN to hybrids and G₀W₀, it took 0.2 eV off the gap in the median, and up to 0.5.", "HSEsol keeps HSE06's screening length, which HSE06's authors chose partly by its agreement with 13 solids' measured band gaps, and this crystal may have been among them."]}, "values": {"volume_Å3_per_atom": 28.33, "density_g_per_cm3": 5.81, "formation_energy_eV_per_atom": -0.419, "band_gap_eV": 2.37, "least_direct_gap_eV": 2.37, "magnetic_order": "none"}, "structure": {"cell": {"a": 12.522, "b": 12.913, "c": 12.613}, "sites": [["Cd", "8c", 0.0425, 0.2138, 0.0688], ["Cd", "8c", 0.0873, 0.0628, 0.7914], ["Cd", "8c", 0.0941, 0.5161, 0.9286], ["Cd", "8c", 0.2034, 0.5873, 0.5772], ["P", "8c", 0.0533, 0.5467, 0.4513], ["P", "8c", 0.0951, 0.1033, 0.5967], ["I", "8c", 0.064, 0.7436, 0.6752], ["I", "8c", 0.1838, 0.0769, 0.2461], ["I", "8c", 0.2479, 0.679, 0.9291]], "relaxed_in": "HSEsol", "starting_structure": "a measured one from the Crystallography Open Database", "before_relaxation": {"space_group": "Pbca", "cell": {"a": 12.654, "b": 12.89, "c": 12.725}, "sites": [["Cd", "8c", 0.041, 0.2146, 0.0735], ["Cd", "8c", 0.0881, 0.0579, 0.7902], ["Cd", "8c", 0.0947, 0.5178, 0.9304], ["Cd", "8c", 0.2032, 0.5928, 0.5745], ["P", "8c", 0.0531, 0.5476, 0.452], ["P", "8c", 0.0964, 0.102, 0.5982], ["I", "8c", 0.0631, 0.7485, 0.676], ["I", "8c", 0.1828, 0.0748, 0.247], ["I", "8c", 0.2471, 0.6812, 0.9296]]}}, "measured": ["Measured at an unlisted temperature: a = 12.654 Å, b = 12.890 Å and c = 12.725 Å (Rebbah et al., Acta Crystallographica B, 1980; COD 1001135). The relaxed volume is 1.7% smaller. In the measured cell, the relaxed fractional coordinates put every atom within 0.08 Å of its measured place."], "notes_on_the_results": {"notes": ["Relaxed Cd₄P₂I₃: space group Pbca, 72 atoms in the primitive cell, 28.33 Å³ per atom, 5.81 g/cm³", "Neighbours: Cd1 has 2 P at 2.48 Å (166° apart) and 4 I at 3.19 to 3.54 Å [1 more I at 3.89 Å]. Cd2 has 2 P at 2.50 and 2.51 Å (156° apart) and 3 I (1 at 3.03, 1 at 3.09 and 1 at 3.44 Å) [1 more I at 3.87 Å]. Cd3 has 2 P at 2.62 and 2.64 Å, 2 I at 2.83 and 2.85 Å and 1 Cd at 2.99 Å [CdP₂I₂ tetrahedron, angles 93 to 116°]. Cd4 has 2 P at 2.51 and 2.54 Å (145° apart), 3 I (1 at 2.94, 1 at 3.02 and 1 at 3.59 Å) and 1 Cd at 3.42 Å [1 more P at 3.67 Å]. P1 has 1 P at 2.18 Å and 3 Cd (1 at 2.48, 1 at 2.50 and 1 at 2.51 Å). P2 has 5 Cd at 2.48 to 2.64 Å. I1 has 4 Cd at 2.94 to 3.54 Å. I2 has 4 Cd at 2.83 to 3.44 Å. I3 has 4 Cd (3 at 2.85 to 3.19 and 1 at 3.59 Å).", "Formation energy: −0.419 eV per atom, from hcp Cd (space group P6_3/mmc), black P (space group Cmce; measured enthalpies usually start from red P or else from white P, which lies higher) and solid I₂ (space group Cmce).", "Magnetism: no moments.", "r²SCAN had relaxed the crystal to 29.50 Å³ per atom.", "Band gap (HSEsol): 2.37 eV, direct, at Γ. Spin–orbit coupling, which is left out, may narrow this gap. In our tests on 207 iodides, pooled over methods from PBE and r²SCAN to hybrids and G₀W₀, it took 0.2 eV off the gap in the median, and up to 0.5. On this structure r²SCAN's gap is 2.07 eV, and direct."]}, "run_times": {"this_calculation": ["The learned potential PET-MAD, first guess at the structure, which DFT may not use (72 atoms): 16 s on 4 vCPUs (AMD EPYC).", "r²SCAN single point, 4 runs (72 atoms): from 72 s (4 k-points, spin-polarised) to 2.0 min (3×3×3 k-mesh) on 16 vCPUs, summing to 5.9 min.", "r²SCAN single point, 2 runs (72 atoms, 1 k-point): 20 to 22 s each on 4 vCPUs (AMD EPYC).", "r²SCAN relaxation, 3 runs (72 atoms): from 44 s (1 k-point, 7 steps) to 4.0 min (3×3×3 k-mesh, 7 steps) on 16 vCPUs, summing to 6.0 min.", "HSEsol relaxation (72 atoms, 1 k-point, 7 steps): 30 min on 32 vCPUs (Intel Xeon).", "HSEsol single point, 2 runs (72 atoms): 2.1 min (1 k-point) and 12 min (2 k-points) on 32 vCPUs.", "r²SCAN single point with band energies, 2 runs (72 atoms, 8 k-points): 2.7 min (bands at 4 k-points) and 4.8 min (bands at 39 k-points) on 16 vCPUs.", "Together these used 29 vCPU-hours."]}}